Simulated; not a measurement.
{"formula": "Nb4Ga2N", "space_group": "Pbam", "property": "orbital make-up of the electronic states", "method": {"name": "r²SCAN, with Löwdin's projections of the states", "program": "our DFT code", "known_error": "In our tests on 61 crystals, our DFT code and VASP agreed within 0.05 eV on a centre and 1 point on a share nine times in ten, but another choice of orbitals often changes a share by 10 to 60% of itself, and typically moves a centre by 0.1 eV, or by 0.3 for an early metal's d and 0.7 for a metal's p."}, "notes": ["Our DFT code projects the states on free atoms' orbitals, made orthogonal by Löwdin's method, and our own script averages over energy, so counts and shares are approximate.", "A shell's centre is the mean energy of the middle 80% of its filled states, over all its element's atoms, and its marks are the means around their 10% and 90% points. Its count includes its share of the bonds, so a formally empty shell has one too.", "What a shell has below the lowest energy that is counted, as in the 2s bands of N, O and F, is left out, so its count can be short.", "Energies are from the Fermi level, and states are counted down to −12 eV, or −17 for Ga 4s. A shell may have gaps between its marks, so its centre is a mean and needn't be a level. Weight in a distant band can pull a mark far out, and the centre too.", "Densities of states are of both spins, and are converged to about 5%, except beside narrow peaks and in dips. Those at the Fermi level are averaged over about 0.1 eV, so beside a steep edge they take in its tail.", "The rest of the states lies in shells that aren't named, such as most elements' outer s, or in no orbital, as between the atoms. Most metals' empty p shells aren't projected on, so their neighbours' counts and shares take in part of that weight."], "values": {"filled_shells": {"Nb 4d": {"electrons_per_atom": 4.0, "centre_eV": -2.25, "lower_mark_eV": -6.1, "upper_mark_eV": -0.5}, "Ga 4s": {"electrons_per_atom": 1.1, "centre_eV": -6.58, "lower_mark_eV": -8.6, "upper_mark_eV": -2.7}, "Ga 4p": {"electrons_per_atom": 2.2, "centre_eV": -2.65, "lower_mark_eV": -6.1, "upper_mark_eV": -0.9}, "N 2p": {"electrons_per_atom": 3.9, "centre_eV": -6.07, "lower_mark_eV": -6.7, "upper_mark_eV": -4.1}}, "states_at_the_fermi_level_per_eV_per_atom": 0.42, "mean_states_per_eV_per_atom_in_ranges_from_the_fermi_level": {"−1.5 to 0 eV": 0.75, "−0.3 to 0 eV": 0.44, "0 to 0.3 eV": 0.44, "0 to 1.5 eV": 0.53}, "shares_at_the_fermi_level_percent": {"Nb 4d": 87, "Ga 4p": 7, "N 2p": 2, "Ga 4s": 1, "the rest": 4}, "states_at_the_fermi_level_per_eV_per_atom_of_its_element": {"Nb 4d": 0.64, "Ga 4s": 0.008, "Ga 4p": 0.097, "N 2p": 0.046}}, "structure": {"cell": {"a": 7.201, "b": 9.899, "c": 3.086}, "sites": [["Nb", "4g", 0.1795, 0.0793, 0], ["Nb", "4h", 0.1381, 0.8037, 0.5], ["Ga", "4g", 0.0615, 0.372, 0], ["N", "2b", 0, 0, 0.5]], "relaxed_in": "r²SCAN", "starting_structure": "a calculated one from the Alexandria database"}, "ground_state": {"method": "r²SCAN", "program": "our DFT code", "energy_above_hull_meV_per_atom": 130, "magnetic_order": "none"}, "notes_on_the_results": {"notes": ["Within 1.5 eV of the Fermi level the density of states, per eV and atom and averaged over about 0.1 eV, is highest (0.97) at −0.85 eV. It stays above half of that from −2.88 to −0.28 eV, which reaches beyond those 1.5 eV. Within 1.5 eV of the Fermi level it is lowest (0.41) at −0.05 eV."]}, "run_times": {"this_property": ["Our DFT code, r²SCAN single point with density of states (14 atoms, 240 k-points, 1,323-point k-mesh for the density of states): 63 s on 16 vCPUs (Intel Xeon)."]}}